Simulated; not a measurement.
{"formula": "InBr2F", "space_group": "C2/m", "property": "relaxed structure and formation energy", "method": {"name": "r²SCAN+rVV10", "program": "dft", "known_error": "On layered crystals in our tests, it missed measured formation enthalpies by 0.08 eV per atom and volumes by 1.9% on average. Its competing phases and elements may have used any of our builds. Put on one zero, their energies agreed within 0.13 meV per atom in nine of ten, but about one magnetic run in fifty ended in another state."}, "notes": ["A learned potential took the relaxation's first steps, and DFT finished it. No distortion of lower symmetry was looked for, except any that an order of spins or orbitals brings, so the crystal may be unstable against one.", "The hull is built from a list of measured and predicted phases of these elements, in the same method. Most of those were relaxed by a learned potential and then loosely by DFT, which in a few left the potential's cell as it was.", "The formation energy is relative to fcc In, solid Br₂ and F₂ molecules.", "The gap of a halide in r²SCAN+rVV10 is typically 25 to 35% too narrow, by our tests."], "structure": {"cell": {"a": 6.769, "b": 10.487, "c": 6.667, "beta": 108.02}, "sites": [["In", "4g", 0, 0.162, 0], ["Br", "8j", 0.2405, 0.1726, 0.7498], ["F", "4i", 0.1557, 0, 0.1678]], "relaxed_in": "r²SCAN+rVV10", "before_relaxation": {"source": "a calculated one, made by putting other elements into a structure from the Materials Project or the Crystallography Open Database and relaxing it with the learned potential PET-OMat", "space_group": "C2/m", "cell": {"a": 6.952, "b": 10.658, "c": 7.419, "beta": 105.94}, "sites": [["In", "4g", 0, 0.1633, 0], ["Br", "8j", 0.2421, 0.1784, 0.7711], ["F", "4i", 0.1483, 0, 0.1494]]}}, "values": {"formation_energy_eV_per_atom": -1.565, "energy_above_hull_meV_per_atom": 53, "cohesive_energy_eV_per_atom": 3.19, "band_gap_eV": 3.2, "gap_is_direct": false, "least_direct_gap_eV": 3.39, "density_g_per_cm3": 4.33, "volume_Å3_per_atom": 28.13, "magnetic_order": "none", "dimensions_of_bonding": 2, "is_polar": false, "nearest_neighbours_Å": {"In–F": 2.13, "In–Br": 2.66}, "neighbours": {"In": "2 F at 2.13 Å (74° apart) and 4 Br (2 at 2.66 and 2 at 2.67 Å) [InF₂Br₄ octahedron, angles 74 to 99°]", "Br": "2 In at 2.66 and 2.67 Å (93° apart)", "F": "2 In at 2.13 Å (106° apart)"}, "shortest_distances_of_other_pairs_Å": {"In–In": 3.4}, "lowest_mixture_of_other_formulas": [{"formula": "InBr3", "space_group": "C2/m", "share_of_atoms": 0.667, "formation_energy_eV_per_atom": -1.007, "structure_is_from": "the Materials Project"}, {"formula": "InF3", "space_group": "Pnma", "share_of_atoms": 0.333, "formation_energy_eV_per_atom": -2.841, "structure_is_by_analogy": true}], "energy_above_that_mixture_meV_per_atom": 53}, "notes_on_the_results": {"notes": ["Through its 4 Br and 2 F, In shares edges with 3 In.", "The strongest bonds, judged by their lengths, form layers, and the shortest contact between those is Br–Br at 3.74 Å.", "Another structure of this formula, one from Alexandria in space group Immm, lies 45 meV per atom below the crystal. That structure has a formation energy of −1.610 eV per atom and 25.4 Å³ per atom, and is listed with 4 atoms in its primitive cell. On its own mesh of k-points, that structure's gap is 3.0 eV in r²SCAN+rVV10.", "The InF₃ in the mixture lies 9 meV per atom below a measured form, which is in space group R-3c (COD 1535574).", "No moments survive from a start with parallel spins.", "The band gap is indirect, from the zone-boundary point k = (0, 1, 0) to Γ. The least direct gap lies at Γ. Here k is in the reciprocal axes of the conventional cell."]}, "run_times": {"relaxation_and_ground_state": ["r²SCAN+rVV10 single point (8 atoms, 45 k-points, spin-polarised): 12 s on 4 vCPUs (Intel Xeon 6975P-C).", "r²SCAN+rVV10 relaxation (8 atoms, 45 k-points, 8 steps): 22 s on 4 vCPUs (Intel Xeon 6975P-C).", "r²SCAN+rVV10 relaxation (8 atoms, 180 k-points, 2 steps): 3 s on one H100 GPU.", "r²SCAN+rVV10 single point with band energies, 2 runs (8 atoms, 45 k-points): 4 s (bands at 10 k-points) and 9 s (bands at 75 k-points) on 4 vCPUs.", "Together these used 3.1 vCPU-minutes and 3 s of an H100."]}}